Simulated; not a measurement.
{"step": "Al(N(CH3)2)I* → Al(N(CH3)2)* + I*", "face": "η₂-CuAl(001)", "about": "Part of a network of reactions for the thermal atomic layer deposition of CuAl on itself. The slab was cut from the crystal at rev-vdW-DF2's lattice (a = 12.064, b = 4.085, c = 6.914 Å), and is 11.3 Å thick, with its lowest 70% of atoms held and Al and Cu outermost. That cell is monoclinic, with β = 124.9°. In rev-vdW-DF2 it had the lowest surface energy of 43 endings of 6 low-index faces that aren't polar, each in its smallest cell, at chemical potentials midway between those of the film's equilibria with its two neighbouring solids. In rev-vdW-DF2's tests of this slab with Cl, CO and an adatom, a finer k-mesh than the energies' moved an energy of adsorption by up to 0.02 eV (1.6%), a wider cell (where the site was the same) by 0.01 eV (1.1%), and more held layers by 0.05 eV (3.6%), where the percentages are of those energies' mean size. The film is taken to be this form of the crystal, though it may grow in another, or be amorphous.", "method": "Plane-wave PAW DFT in our DFT code. rev-vdW-DF2 made the structures and vibrations, from starts that learned potentials proposed, and r²SCAN+rVV10, optB88-vdW and RPBE are single points on those structures. optB88-vdW is close kin to rev-vdW-DF2, so their agreement shows little, and RPBE has no dispersion, so it binds large fragments too weakly. A star marks what is adsorbed. Each fragment is alone in its cell on a clean face, where a film that grows is crowded and rough. Energies are electronic, with no zero-point energy unless they say so. The slab is Al60Cu55, with its lowest 80 atoms held, in a cell of 1.23 nm² by 30 Å, with a dipole correction. Its k-mesh is 2×2 shifted for structures and 3×3 shifted for energies, which are extrapolated from a Gaussian smearing of 0.2 eV. Each energy had a search for lower electronic states. rev-vdW-DF2's also tested for a magnet, and the other methods have spin only where it found one. Wavenumbers are with the slab held still, so by the reduced mass the stretch of a bond to one of its atoms is too low, by up to about half where that atom is much the lighter. Reactants and products are each at their lowest found, and apart, from runs that aren't among those timed here. Atoms count as bonded within 1.22 times the sum of their covalent radii plus 0.1 Å, and hollows of different stacking aren't told apart.", "search": "The learned potential PET-MAD began 18 scans and 40 guesses with the bonds half made, and refined the lowest, which it also tried at 24 other places. Another learned potential climbed from 32 copies of the lowest tops. DFT tried 2 of the lowest paths, and a lower one may exist. Moves between sites and conformers are taken to be faster than the step. One calculator jumped between all these structures, which is the likely cause of any warning on its trajectory's energy.", "known_errors": ["Against 15 barriers of small molecules on Ru, Rh, Ir and NiAl, derived from measurements (three are those of functionals that match molecular beams, one of them RPBE), the mean absolute error was 0.41 eV (46% of the mean size) in rev-vdW-DF2, 0.50 (55%) in r²SCAN+rVV10, 0.35 (39%) in optB88-vdW and 0.16 (18%) in RPBE. On average rev-vdW-DF2 put the 7 from the gas 0.56 eV (77%) too low, the 5 splittings on the surface 0.29 eV (31%) too low and the 3 recombinations 0.28 eV (22%) too high. In rev-vdW-DF2, 29 differences between them of over 0.2 eV (0.87 on average) were 58% off, and 86% had the right sign. So rev-vdW-DF2 missed our pass mark (0.2 eV and 25%, with differences under 50% off and 85% right in sign). RPBE met it. Trends between faces are barely tested. No measured case had a halogen, a precursor or a large ligand, or was on Mo or a silicide.", "In all 26 whole reactions that were checked against tabulated enthalpies (of metal halides, carbonyls and RuO₄), all four methods put the way from the gaseous precursor to the film too far uphill, by a mean 1.6 to 1.9 eV a molecule (47% to 57% of the mean size). Their spread doesn't show this error, and how it's shared among the steps is unknown.", "A random 162 steps were searched again on PET-MAD alone, about three times as hard and from another seed. In rev-vdW-DF2 its top was over 0.1 eV lower (about 14% of a typical barrier) in 24, and that much higher in 11. Only 10 of the lower ones were converged saddles that lead to the products, and those were at most 0.5 eV lower.", "As a test of the program alone, VASP made r²SCAN+rVV10 single points on the same structures for 1099 steps of smaller fragments without spin. Its barriers differed from our DFT code's by a mean 0.004 eV (0.6% of their mean size), and by at most 0.03."], "outcome": "The top is a saddle that was converged on DFT's forces, with a negative curvature along its mode. DFT relaxations from its two sides gave the structures before and after it. Those could stop at 0.05 eV/Å, so either may be a shelf and no true minimum.", "top_above_the_reactants_eV": {"rev-vdW-DF2": 0.39, "r²SCAN+rVV10": 0.5, "optB88-vdW": 0.41, "RPBE": 0.49, "range": "0.11 eV, 25% of their mean size (0.11 eV without RPBE)"}, "reaction_energy_eV": {"rev-vdW-DF2": 0.1, "r²SCAN+rVV10": 0.18, "optB88-vdW": 0.11, "RPBE": 0.22, "range": "0.12 eV, 79% of their mean size (0.08 eV without RPBE)", "signs": "agree"}, "rates": {"about": "By transition-state theory, at kT/h over the highest in free energy of the top and the two sides, with no tunnelling, diffusion or count of equivalent paths. Where two fragments meet, a constant is per site, and is to be multiplied by both coverages. The adsorbate's atoms vibrate harmonically on a rigid slab, with imaginary modes and those under 50 cm⁻¹ raised to that, which understates the entropy of what is loosely bound.", "°C": [200, 300, 400], "forward": {"rev-vdW-DF2_zero_point_change_to_the_top_eV": -0.02, "rev-vdW-DF2_prefactor_over_the_top_at_300_°C_per_s": "2.1e+12", "log10_rate_constant_per_s": {"rev-vdW-DF2": [8.4, 9.1, 9.6], "r²SCAN+rVV10": [7.1, 8.0, 8.7], "optB88-vdW": [8.1, 8.8, 9.4], "RPBE": [7.3, 8.2, 8.8], "range": [1.3, 1.1, 0.9], "range_without_RPBE": [1.3, 1.1, 0.9]}}, "backward": {"rev-vdW-DF2_zero_point_change_to_the_top_eV": -0.01, "rev-vdW-DF2_prefactor_over_the_top_at_300_°C_per_s": "1.6e+12", "log10_rate_constant_per_s": {"rev-vdW-DF2": [9.2, 9.7, 10.1], "r²SCAN+rVV10": [8.8, 9.4, 9.8], "optB88-vdW": [9.0, 9.6, 10.0], "RPBE": [9.4, 9.9, 10.3], "range": [0.6, 0.5, 0.5], "range_without_RPBE": [0.4, 0.3, 0.3]}}}, "in_rev-vdW-DF2": {"apart": {"Al(N(CH3)2)I*": "Al to 3 Al and 2 Cu; N to 1 Al", "Al(N(CH3)2)*": "Al to 3 Al and 2 Cu; N to 1 Al", "I*": "I to 2 Al"}, "along_the_path": {"before": {"eV_against_the_top_on_the_structures_mesh": -0.33, "parting_Al1–I11_Å": 2.63, "bonded": "Al to 3 Al and 2 Cu; N to 1 Al; I to 1 Al"}, "top": {"eV_against_the_top_on_the_structures_mesh": 0.0, "parting_Al1–I11_Å": 3.24, "bonded": "Al to 3 Al and 2 Cu; N to 1 Al; I to 2 Al"}, "after": {"eV_against_the_top_on_the_structures_mesh": -0.16, "parting_Al1–I11_Å": 4.54, "bonded": "Al to 3 Al and 2 Cu; N to 1 Al; I to 1 Al"}}, "at_the_top": {"bonds_to_the_slab_Å": {"Al1–Al(s)": [2.53, 2.71, 2.74], "Al1–Cu(s)": [2.65, 2.73], "N6–Al(s)": [2.04], "I11–Al(s)": [2.88, 3.1]}, "own_bonds_Å": {"Al1–N6": 1.96, "C2–N6": 1.48, "N6–C7": 1.48, "Al1–I11": 3.24}, "bader_charge_e": -0.92, "bader_charges_e": {"Al1": 0.65, "C2": 0.29, "N6": -1.52, "C7": 0.29, "I11": -0.66}, "work_function_eV": {"clean": 4.09, "with_it": 3.88}, "d_band_centre_of_the_bonded_atoms_when_clean_eV": -3.68, "largest_move_of_a_slab_atom_Å": 0.4, "wavenumbers_cm-1": "39i 40 80 95 111 150 190 195 224 231 251 289 326 420 506 888 1014 1076 1095 1133 1204 1380 1406 1425 1433 1442 1450 2897 2903 2957 2963 2991 2997", "structure_Å": "Al1 0.00 0.00 1.42; C2 1.93 -1.75 2.73; H3 1.40 -2.51 2.15; H4 3.00 -2.03 2.79; H5 1.52 -1.75 3.76; N6 1.79 -0.42 2.11; C7 2.41 0.59 3.00; H8 1.94 0.55 4.00; H9 3.49 0.39 3.11; H10 2.28 1.60 2.59; I11 -2.75 1.33 2.49; Cu(s) 0.12 0.18 -1.23; Al(s) -1.36 1.94 0.05; Al(s) 2.39 -0.24 0.17; Cu(s) 1.16 2.05 0.03; Al(s) -1.16 -1.90 0.22; Al(s) -4.50 0.27 0.16"}}, "run_times": ["a search for a fragment's poses with the learned potential PET-MAD (126 atoms): 876 s on 16 vCPUs (AMD EPYC).", "a search for a step's saddles with the learned potential PET-MAD (126 atoms): 532 s on 16 vCPUs (Intel Xeon).", "rev-vdW-DF2 search for a saddle and its ends in our DFT code, with the learned potential PET-MAD choosing the steps (126 atoms): 990 s on 16 vCPUs (AMD EPYC).", "rev-vdW-DF2 relaxation of a slab in our DFT code (115 atoms): 109 s on 16 vCPUs (Intel Xeon).", "rev-vdW-DF2 single point on a slab in our DFT code, with a search for lower electronic states, 3 runs (115 to 126 atoms): 36 to 635 s each on 16 vCPUs (AMD EPYC, Intel Xeon).", "r²SCAN+rVV10 single point on a slab in our DFT code, with a search for lower electronic states, 2 runs (115 to 126 atoms): 228 to 303 s each on 16 vCPUs (AMD EPYC).", "optB88-vdW single point on a slab in our DFT code, with a search for lower electronic states, 2 runs (115 to 126 atoms): 98 to 135 s each on 16 vCPUs (Intel Xeon).", "RPBE single point on a slab in our DFT code, with a search for lower electronic states, 2 runs (115 to 126 atoms): 80 to 85 s each on 16 vCPUs (AMD EPYC, Intel Xeon).", "searches for saddles and their ends with a learned potential, and not DFT (126 atoms): 23 s on one shared H100.", "rev-vdW-DF2 force constants of an adsorbate by finite differences in our DFT code, 2 runs (126 atoms): 1,076 to 2,086 s each on 16 vCPUs (AMD EPYC, Intel Xeon)."]}